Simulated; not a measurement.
{"formula": "Ce(H2PO2)3·H2O", "space_group": "P-1", "property": "refractive index and optical absorption", "method": {"name": "r²SCAN+rVV10 by independent particles, moved to HSE06's gap, without excitons, local fields, phonons or spin–orbit coupling", "program": "dft", "known_error": "We have no test on magnets, and in our tests on 54 other crystals with direct gaps over 1.2 eV, it missed the refractive index measured below the gap by 3% on average."}, "notes": ["Spin–orbit coupling, which is left out, splits a partly filled f shell, and may change the gap and this spectrum markedly.", "The onsets share the error of HSE06's gap. We have no test on such magnets, and in our tests on 44 magnetic insulators of 3d metals HSE06 missed the measured gap by 0.7 eV on average.", "Coordinates of k are in the reciprocal axes of the conventional cell.", "The remaining notes are on the crystal's structure and ground state.", "r²SCAN leaves the 4f electron of trivalent Ce at the Fermi level, which can make an insulator a metal. A partly filled 4f shell has several states in r²SCAN, and a calculation can end in one that is up to 0.1 eV per atom above the lowest.", "r²SCAN+rVV10 can choose the wrong magnetic order, or give one to a crystal that really has none."], "caution": "Some of these results are doubtful; see the notes after them.", "values": {"refractive_index_at_long_wavelengths": 1.56, "electronic_permittivity": 2.44, "refractive_index_at_589_nm": 1.57, "refractive_index_at_589_nm_by_polarisation": {"at 21° from b": 1.56, "at 51° from a": 1.58, "at 44° from a": 1.58}, "birefringence_at_long_wavelengths": 0.026, "birefringence_at_589_nm": 0.027, "abbe_number": 84, "onset_of_direct_absorption_at_1_per_μm_eV": 6.12, "onset_above_band_gap_eV": 1.55, "onset_of_direct_absorption_at_10_per_μm_eV": 9.29, "direct_absorption_at_589_nm_per_μm": 0, "efficiency_of_an_ideal_solar_cell_0.5_μm_thick_by_direct_absorption_percent": 0.0}, "structure": {"cell": {"a": 7.096, "b": 7.941, "c": 8.68, "alpha": 109.99, "beta": 98, "gamma": 105.84}, "sites": [["Ce", "2i", 0.1517, 0.3132, 0.3726], ["H", "2i", 0.0561, 0.3553, 0.8787], ["H", "2i", 0.1922, 0.7907, 0.4685], ["H", "2i", 0.1751, 0.9958, 0.5483], ["H", "2i", 0.2288, 0.1707, 0.9155], ["H", "2i", 0.3545, 0.6539, 0.9216], ["H", "2i", 0.3744, 0.8867, 0.8319], ["H", "2i", 0.4549, 0.8614, 0.2539], ["H", "2i", 0.4486, 0.5653, 0.1246], ["P", "2i", 0.0337, 0.1866, 0.9068], ["P", "2i", 0.3543, 0.6927, 0.7748], ["P", "2i", 0.4675, 0.7018, 0.2866], ["O", "2i", -0.0103, 0.2173, 0.0782], ["O", "2i", 0.1176, 0.9788, 0.2451], ["O", "2i", 0.1377, 0.8698, 0.5523], ["O", "2i", 0.1513, 0.5706, 0.6466], ["O", "2i", 0.285, 0.63, 0.3482], ["O", "2i", 0.323, 0.2443, 0.603], ["O", "2i", 0.4646, 0.337, 0.2882]], "relaxed_in": "r²SCAN+rVV10", "starting_structure": "a measured one from the Crystallography Open Database"}, "ground_state": {"method": "r²SCAN+rVV10", "program": "dft", "energy_above_hull_meV_per_atom": 54, "magnetic_order": "ferromagnetic", "kind_of_order_is_decided_in_this_method": false}, "notes_on_the_results": {"notes": ["Every transition is moved up by 3.51 eV, which makes the least direct gap 4.58 eV, as in HSE06. That is also its band gap, to within 0.02 eV.", "The transition across r²SCAN+rVV10's least direct gap, at the zone-boundary point k = (0, 0.5, 0), is forbidden or nearly so: its Kane energy 2|p|²/m is under 0.01 eV. No transition at that point up to 3.0 eV higher has a mean Kane energy of 1 eV.", "Direct absorption that is under 1 per μm, but can still matter in a thick piece, begins at the least direct gap of 4.58 eV.", "Some polarisation reaches 1 per μm at 4.59 eV, and each has done so by 7.83 eV. But they don't all reach it at once until 8.15 eV.", "The shift exceeds the gap that it corrects, so the strength of the absorption near the edge is uncertain. Where that absorption is strong, the index is uncertain too, even at long wavelengths. In a magnet one shift for all transitions is crude, and those within an ion's own shell, which colour many such crystals, are missing. Local fields would lower the index and the absorption most for light polarised perpendicular to its layers. In our tests on four layered semiconductors, that index less the one within the layers was 0.2 to 0.6 too high, so a large birefringence may be half the real one, and a small one many times too small or of the wrong sign. r²SCAN+rVV10 misplaces the f levels of Ce, so the transitions from or to them are unreliable.", "The remaining notes are on the crystal's structure and ground state.", "The magnetic order is undecided, since the lowest states are too close to rank with confidence.", "Beside the open 4f shell of trivalent Ce, the gap in r²SCAN+rVV10 usually opens at the 4f levels, and one of this size was typically a third of HSE06's in our tests."]}, "run_times": {"this_property": ["HSE06 single point with band energies, with its SCF unconverged (38 atoms, 3×3×3 k-mesh, bands at 7 k-points, spin-polarised): 2.0 min on 32 vCPUs (AMD EPYC).", "HSE06 single point with band energies (38 atoms, 3×3×3 k-mesh, bands at 7 k-points, spin-polarised): 16 min on 32 vCPUs (AMD EPYC).", "r²SCAN+rVV10 single point with independent-particle optics (38 atoms, 96 k-points, 123 empty bands, spin-polarised): 21 min on 32 vCPUs (AMD EPYC).", "r²SCAN+rVV10 single point with independent-particle optics (38 atoms, 96 k-points, 1 k-point for the optics, 71 empty bands, spin-polarised): 21 min on 16 vCPUs (AMD EPYC).", "Together these used 26 vCPU-hours."]}}